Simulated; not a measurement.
{"formula": "K2Ba2NpO6", "space_group": "C2/m", "property": "relaxed structure and formation energy", "method": {"name": "r²SCAN+U (U = 1 eV on Np)", "program": "dft", "known_error": "On 18 oxides and halides of Np and Pu in our tests, each left out of the fit of its elements' energies, it missed measured formation enthalpies by 0.04 eV per atom on average, but, partly against estimated enthalpies, it put some halides 0.05 to 0.27 too low."}, "notes": ["A learned potential took the relaxation's first steps, and DFT finished it. No distortion of lower symmetry was looked for, except any that an order of spins or orbitals brings, so the crystal may be unstable against one.", "The values with spin–orbit coupling rest on a further run, with no atom moved and the spins started along c. All the others leave it out.", "The hull is built from a list of measured and predicted phases of these elements, in the same method. Most of those were relaxed by a learned potential and then loosely by DFT, which in a few left the potential's cell as it was.", "The energies of the metals with a U, and of O₂, F₂ and Cl₂, each have a shift that is fitted to measured formation enthalpies.", "A label such as O1 counts that element's sites, in the structure's order.", "The formation energy is relative to bcc K, bcc Ba, Np's fitted energy and O₂'s fitted energy.", "Our list of phases has no other structure of this formula, so none was compared.", "The moments on neptunium are the spins alone, without the orbital moment, which opposes the spin and is usually as large or larger. The real moments on neptunium, and their order, may be quite different, or they may vanish.", "Neptunium has no stable isotope, so this crystal is radioactive.", "The formation energy isn't corrected for spin–orbit coupling.", "In our tests on NpO₂ and PuO₂, the gap in r²SCAN+U was 0.9 to 1.4 eV too narrow (against the measured gaps in McCleskey et al., J. Appl. Phys. 113, 013515, 2013).", "With spin–orbit coupling a gap in r²SCAN+U is usually too narrow, so it needn't be nearer the real one than the gap without.", "r²SCAN+U can choose the wrong magnetic order, or give one to a crystal that really has none."], "caution": "Some of these results are doubtful; see the notes after them.", "structure": {"cell": {"a": 6.676, "b": 11.092, "c": 6.564, "beta": 106.15}, "sites": [["K", "4g", 0, 0.1553, 0], ["Ba", "4h", 0, 0.3385, 0.5], ["Np", "2c", 0, 0, 0.5], ["O", "4i", 0.1998, 0, 0.3097], ["O", "8j", 0.1804, 0.1393, 0.6763]], "relaxed_in": "r²SCAN+U (U = 1 eV on Np)", "before_relaxation": {"source": "a calculated one from the Alexandria database", "space_group": "C2/m", "cell": {"a": 6.713, "b": 11.249, "c": 6.668, "beta": 105.06}, "sites": [["K", "4g", 0, 0.1505, 0], ["Ba", "4h", 0, 0.3377, 0.5], ["Np", "2c", 0, 0, 0.5], ["O", "4i", 0.2041, 0, 0.3117], ["O", "8j", 0.1768, 0.1377, 0.6748]]}}, "values": {"formation_energy_eV_per_atom": -2.73, "energy_above_hull_meV_per_atom": 46, "band_gap_eV": 2.97, "gap_is_direct": true, "least_direct_gap_eV": 2.97, "density_g_per_cm3": 4.88, "volume_Å3_per_atom": 21.22, "magnetic_order": "ferromagnetic", "kind_of_order_is_decided_in_this_method": false, "net_moment_μB_per_formula_unit": 1.0, "band_gap_with_spin_orbit_eV": 2.67, "dimensions_of_bonding": 3, "is_polar": false, "nearest_neighbours_Å": {"Np–O": 2.07, "Ba–O": 2.63, "K–O": 2.71}, "neighbours": {"K": "6 O (2 at 2.71, 2 at 2.72 and 2 at 3.43 Å)", "Ba": "6 O (2 at 2.63, 2 at 2.71 and 2 at 2.72 Å)", "Np": "6 O (2 at 2.07 and 4 at 2.10 Å) [NpO₆ octahedron, angles 85 to 95°]", "O1": "1 Np at 2.07 Å, 2 K at 2.71 Å and 2 Ba at 2.72 Å", "O2": "1 Np at 2.10 Å, 2 Ba at 2.63 and 2.71 Å and 2 K at 2.72 and 3.43 Å"}, "shortest_distances_of_other_pairs_Å": {"K–K": 3.45, "Ba–Ba": 3.58, "K–Np": 3.71, "Ba–Np": 3.75, "K–Ba": 3.86}, "lowest_mixture_of_other_formulas": [{"formula": "Ba3NpO6", "space_group": "P2_1/c", "share_of_atoms": 0.455, "formation_energy_eV_per_atom": -3.19, "structure_is_from": "our own calculations"}, {"formula": "K4NpO5", "space_group": "P-1", "share_of_atoms": 0.455, "formation_energy_eV_per_atom": -2.35, "structure_is_by_analogy": true}, {"formula": "BaO", "space_group": "Fm-3m", "share_of_atoms": 0.091, "formation_energy_eV_per_atom": -2.833, "structure_is_from": "the Materials Project"}], "energy_above_that_mixture_meV_per_atom": 46}, "notes_on_the_results": {"notes": ["The lowest orders that were compared lie within 1 meV per magnetic atom of each other, so in this method the crystal would order only below about 10 K, if at all, unless other pairs of spins couple more strongly.", "Through its 6 O, Ba shares edges with 3 Ba and 3 Np. Through its 6 O, Np shares edges with 6 Ba. That count leaves out K.", "The magnetic order is undecided, since the lowest states are too close to rank with confidence.", "The gap depends on the order: in r²SCAN+U and on the same k-points, another state, with opposed spins and no net moment, has a gap that is 0.07 eV wider.", "Occupations of the f shells' natural orbitals, out of 1 for each spin, with U = 1 eV on Np: Np, majority 1.00, 0.38, 0.36, 0.35, 0.15, 0.13 × 2 and minority 0.27, 0.26, 0.24, 0.14, 0.12 × 2, 0.00. These 5f orbitals are found without spin–orbit coupling, which would mix them, so the real states are combinations of them.", "The electrons with a U may settle in several states, and this is the lowest that a search found in this cell.", "The band gap is direct, at the zone-boundary point k = (0, 1, 0). Both edges of the gap belong to the majority spin. Here k is in the reciprocal axes of the conventional cell."]}, "run_times": {"relaxation_and_ground_state": ["The learned potential PET-OMat, first guess at the structure, which DFT may not use (11 atoms): 9 s on 4 vCPUs (Intel Xeon).", "r²SCAN+U single point, 13 runs: from 19 s (11 atoms, 3×3×3 k-mesh, light settings) to 52 s (22 atoms, 12 k-points, spin-polarised, light settings) on 4 vCPUs (Intel Xeon), summing to 7.3 min.", "r²SCAN+U single point, 6 runs (spin-polarised): from 23 s (22 atoms, 18 k-points, light settings) to 42 s (11 atoms, 36 k-points) on 16 vCPUs, summing to 3.0 min.", "r²SCAN+U search for the lowest filling of the orbitals, 2 runs (11 atoms, 18 k-points, spin-polarised, light settings): 20 s to 2.4 min each on 4 vCPUs (Intel Xeon).", "r²SCAN+U relaxation (11 atoms, 36 k-points, spin-polarised, 9 steps): 70 s on 16 vCPUs (Intel Xeon).", "r²SCAN+U single point with band energies, 2 runs (11 atoms, 192 k-points, spin-polarised): 32 s (bands at 75 k-points) and 34 s (bands at 5 k-points) on 16 vCPUs (Intel Xeon).", "r²SCAN+U single point with band energies (11 atoms, 3×3×3 k-mesh, bands at 10 k-points, spin-polarised): 32 s on 4 vCPUs (Intel Xeon).", "r²SCAN+U+SOC single point with band energies, 2 runs (11 atoms, 3×3×3 k-mesh): 46 s (bands at 10 k-points) and 2.1 min (with a search for the band edges over many further k-points) on 16 vCPUs (Intel Xeon).", "Together these used 2.9 vCPU-hours."]}}